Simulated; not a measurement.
{"title": "Hf dissolved in β-W", "series": ["Guests in β-W, on the host's site", "Hf in elemental metals, on the host's site"], "method": "Plane-wave PAW DFT in our DFT code, in a neutral periodic cell of the ideal crystal, of fixed size, at 0 K, with no zero-point energy or spin–orbit coupling. The learned potential PET-OMat-S 1.0 proposed starting structures, and gives none of the values. r²SCAN relaxed them with quicker settings: a 2×2×2 k-mesh, a smearing of 0.2 eV, coarser grids, larger cores for a host's late metals, and plane waves that fade out around 390 eV. r²SCAN's energies are single points at those structures, on a 5×5×5 mesh (interpolated from a coarser one) with that cutoff at 390 eV and a search for lower electronic and magnetic states, and are extrapolated from a smearing of 0.1 eV to none. PBEsol, RPBE and optB86b-vdW gave single points on the coarse mesh, with spin only where r²SCAN has moments and with those structures stretched to each one's own lattice, and take r²SCAN's correction for the mesh.", "definitions": "A solution energy is that of putting one guest atom in the crystal, and is positive where that costs energy. The guest comes from hexagonal close-packed Hf. A removed host atom joins the host. A relaxation volume is by how much the defect would swell a free crystal, from the cell's pressure. The strain energy is roughly what that swelling would take off the solution energy, and hasn't been taken off. A route's highest saddle includes the making of any vacancy, and so is its activation energy in equilibrium, along its easiest direction. Routes and sites that aren't listed aren't compared, and may be lower.", "known_errors": "These solution energies haven't been checked against measurements. In metals, solutes' activation energies by vacancies were on average 6% off the measured ones, and their differences 74%. That misses our mark for the differences. In tests, a final mesh 1.6 times as dense moved 9 solution energies by 0.03 eV on average (0.9% of their size, and 0.06 eV at most). Cells of twice the size moved 15 solution energies by 0.05 eV on average (1.4% of their size, and 0.19 eV at most). VASP in our DFT code's place moved 9 solution energies by 0.01 eV on average (0.3% of their size, and 0.03 eV at most).", "host": {"name": "β-W", "structure": "A15 (the β phase)", "space_group": "Pm-3n (223)", "r²SCAN lattice constants, Å": [5.054, 5.054, 5.054], "r²SCAN bulk modulus, GPa": 314, "supercell": "128 sites, at least 14.29 Å from their images"}, "sites": {"on the W site": {"solution energy, eV": {"r²SCAN": 0.11, "PBEsol": 0.11, "RPBE": 0.16, "optB86b-vdW": 0.07}, "agreement": "r²SCAN, PBEsol, RPBE and optB86b-vdW put it from 0.07 to 0.16 eV, a spread of 82% of r²SCAN's value.", "in r²SCAN": {"guest's nearest atoms' distances, Å": {"W": [2.59, 2.59, 2.87, 2.87, 2.87, 2.87, 3.1, 3.1, 3.1, 3.1, 3.1, 3.1, 3.1, 3.1]}, "guest's Bader charge, e": 1.33, "guest's Bader volume, Å³": 12.4, "guest's moment, μB": 0.0, "relaxation volume, Å³": 3.8, "those distances in the perfect crystal, Å": {"W": [2.53, 2.53, 2.83, 2.83, 2.83, 2.83, 3.09, 3.09, 3.09, 3.09, 3.09, 3.09, 3.09, 3.09]}, "guest's distance from the site, Å": 0.0, "largest move of a host atom, Å": 0.06, "strain energy of the fixed cell, eV": 0.01, "atoms around the guest (x y z from it, Å)": "W -2.59 0.00 0.00; W 2.59 0.00 0.00; W 1.28 -2.56 0.00; W 1.28 2.56 0.00; W -1.28 0.00 2.56; W -1.28 0.00 -2.56; W -1.26 -2.54 1.27; W -1.26 -2.54 -1.27; W -1.26 2.54 -1.27; W -1.26 2.54 1.27; W 1.26 -1.27 -2.54; W 1.26 1.27 -2.54; W 1.26 -1.27 2.54; W 1.26 1.27 2.54", "each Wyckoff site's energy over the lowest, with the quicker settings, eV": [["2a", 0.64], ["6c", 0.0]]}}}, "compared": {"each route's highest saddle over the guest on its lowest site, eV": {"by vacancies": {"r²SCAN": 6.94, "PBEsol": 6.71, "RPBE": 6.43, "optB86b-vdW": 6.52}}}, "run_times": ["r²SCAN relaxation of the perfect supercell, in our DFT code (128 atoms): 149 s on 16 vCPUs (AMD EPYC).", "r²SCAN single points at the full cutoff, on the fine mesh with a search for lower electronic states, and on the coarse mesh, in our DFT code (128 atoms): 1,585 s on 16 vCPUs (AMD EPYC).", "single points in PBEsol, RPBE, optB86b-vdW, in our DFT code (128 atoms): 244 s on 8 vCPUs (AMD EPYC).", "relaxations of a reference crystal or molecule in each functional, in our DFT code, 6 runs (1 to 8 atoms): 4 to 27 s each on 8 vCPUs (AMD EPYC, Intel Xeon).", "a search for single sites' forms with the learned potential PET-OMat-S 1.0, which only proposes structures (128 atoms): 88 s on 4 vCPUs (AMD EPYC).", "r²SCAN relaxations of one site, in our DFT code (128 atoms): 448 s on 8 vCPUs (AMD EPYC 9755).", "r²SCAN single points at the full cutoff, on the fine mesh with a search for lower electronic states, and on the coarse mesh, in our DFT code (128 atoms): 50 s on one H100.", "single points in PBEsol, RPBE, optB86b-vdW, in our DFT code (128 atoms): 13 s on one H100."]}